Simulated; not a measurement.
{"formula": "Hf2TiNi4Sb4", "space_group": "I-42m", "property": "Seebeck coefficient against doping and temperature", "of": {"carriers": "holes"}, "method": {"name": "Boltzmann equation at a constant relaxation time, on HSE06's bands with spin–orbit coupling, as our own script fitted them to its levels and r²SCAN's", "program": "The DFT code and BoltzTraP2 26.3.1", "known_error": "In our tests on 16 doped crystals with gaps under 1 eV in r²SCAN, it missed 66 measured coefficients by 20 μV/K in the median, and nine in ten by under 70."}, "notes": ["BoltzTraP2 interpolated the bands from 240 k-points that symmetry leaves distinct, and misses further points near the edges by about 3 meV.", "In an intermetallic compound of a transition metal, HSE06 can make the gap far too wide.", "Each mass is that of one parabolic band with as many holes and the same conductivity or Seebeck coefficient. Those are of the holes alone, and count the undoped crystal's own among them.", "While one sign of carrier conducts, the coefficient depends on how the relaxation time changes with energy, and not on its length. The second set of values has scattering in proportion to the density of states, which in doped crystals missed measurements by more, nearly always falling short, and sometimes had the wrong sign.", "Doping only moves the Fermi level in the static crystal's bands, which is crude at 10²¹ per cm³. Phonon drag and polarons are left out, and whether the crystal can be so doped or so heated isn't calculated."], "caution": "Some of these results are doubtful; see the notes after them.", "values": {"net_doping_per_cm3": [1e+18, 1e+19, 1e+20, 1e+21], "seebeck_coefficient_microvolt_per_K": {"300 K": [532, 334, 141, 63], "600 K": [601, 423, 232, 107], "900 K": [100, 427, 300, 142]}, "seebeck_coefficient_with_scattering_by_density_of_states_microvolt_per_K": {"300 K": [509, 312, 122, 0], "600 K": [554, 370, 173, 16], "900 K": [132, 365, 218, 49]}, "seebeck_coefficient_by_axis_microvolt_per_K": {"a": {"300 K": [531, 333, 140, 54], "600 K": [603, 416, 224, 94], "900 K": [223, 437, 286, 128]}, "c": {"300 K": [553, 366, 306, 134], "600 K": [556, 665, 464, 191], "900 K": [-341, 330, 450, 222]}}, "conductivity_over_relaxation_time_1e18_per_ohm_m_s": {"300 K": [0.049, 0.49, 4.7, 36], "600 K": [0.044, 0.43, 4.2, 34], "900 K": [0.18, 0.41, 3.6, 30]}, "conductivity_over_relaxation_time_by_axis_1e18_per_ohm_m_s": {"a": {"300 K": [0.073, 0.72, 7.0, 48], "600 K": [0.064, 0.63, 6.1, 44], "900 K": [0.21, 0.56, 5.0, 38]}, "c": {"300 K": [0.00087, 0.0084, 0.071, 13], "600 K": [0.0044, 0.037, 0.45, 13], "900 K": [0.12, 0.11, 0.9, 14]}}, "undoped_seebeck_coefficient_microvolt_per_K": {"600 K": 25, "900 K": -10}, "undoped_seebeck_coefficient_with_scattering_by_density_of_states_microvolt_per_K": {"600 K": 100, "900 K": 41}, "undoped_seebeck_coefficient_by_axis_microvolt_per_K": {"a": {"600 K": 264, "900 K": 125}, "c": {"600 K": -703, "900 K": -404}}, "undoped_conductivity_over_relaxation_time_1e18_per_ohm_m_s": {"600 K": 0.0093, "900 K": 0.18}, "undoped_conductivity_over_relaxation_time_by_axis_1e18_per_ohm_m_s": {"a": {"600 K": 0.011, "900 K": 0.2}, "c": {"600 K": 0.0069, "900 K": 0.14}}, "undoped_carriers_of_each_sign_per_cm3": {"600 K": 1.1e+17, "900 K": 2.4e+18}, "fermi_level_below_the_valence_band_top_eV": {"300 K": [-0.1, -0.04, 0.04, 0.22], "600 K": [-0.25, -0.13, 0.0, 0.2], "900 K": [-0.35, -0.25, -0.07, 0.17]}, "conductivity_mass_in_electron_masses": {"300 K": [0.58, 0.58, 0.6, 0.78], "600 K": [0.65, 0.65, 0.67, 0.84], "900 K": [0.76, 0.76, 0.78, 0.94]}, "seebeck_mass_in_electron_masses": {"300 K": [1.3, 1.3, 1.2, 2.1], "600 K": [1.3, 1.3, 1.4, 1.9], "900 K": [1.5, 1.5, 1.6, 1.9]}, "highest_power_factor_over_relaxation_time_1e10_W_per_m_K2_s": {"300 K": 14, "600 K": 38, "900 K": 61}, "doping_at_that_power_factor_per_cm3": {"300 K": 1e+21, "600 K": 1e+21, "900 K": 1e+21}, "seebeck_coefficient_at_that_power_factor_microvolt_per_K": {"300 K": 63, "600 K": 107, "900 K": 142}, "with_a_coefficient_of_at_least_100_microvolt_per_K": {"highest_power_factor_over_relaxation_time_1e10_W_per_m_K2_s": {"300 K": 9.5}, "doping_at_that_power_factor_per_cm3": {"300 K": 7e+19}, "seebeck_coefficient_at_that_power_factor_microvolt_per_K": {"300 K": 165}}, "gap_of_these_bands_eV": 0.73}, "structure": {"cell": {"a": 5.988, "c": 11.842}, "sites": [["Hf", "4d", 0, 0.5, 0.25], ["Ti", "2a", 0, 0, 0], ["Ni", "8i", 0.2344, 0.2344, 0.1264], ["Sb", "4c", 0, 0.5, 0], ["Sb", "4e", 0, 0, 0.2637]], "relaxed_in": "r²SCAN", "starting_structure": "a calculated one from the Open Quantum Materials Database"}, "ground_state": {"method": "r²SCAN", "program": "dft", "energy_above_hull_meV_per_atom": 9, "magnetic_order": "none"}, "notes_on_the_results": {"notes": ["The bands are r²SCAN's, corrected by a fit to HSE06's own levels at 47 k-points. Near the edges the fit misses a point that is left out of it by about 8 meV, on average.", "The bands have a gap of 0.73 eV, against a gap of 0.65 eV in r²SCAN with spin–orbit coupling. HSE06 was made self-consistent on a thin k-mesh, which can widen a narrow gap by about 0.05 eV.", "Within 0.3 eV of their top, the valence bands have maxima at the zone-boundary point k = (0.5, 0.5, 0) (2 valleys) and at Γ (one valley, shared by 2 bands, 0.15 eV lower). Here k is in the reciprocal axes of the conventional cell. Valleys with a barrier of under 15 meV between them count as one.", "The undoped crystal's own electrons and holes change the coefficient by 10 μV/K or more up to 10¹⁸ per cm³ at 600 K and up to 10¹⁹ at 900 K, and the second set's often at heavier doping and lower temperature too. Those values hang on the gap, and on giving electrons and holes the same relaxation time.", "The undoped values hang on the gap, and the coefficient above all on the assumption that electrons and holes have the same relaxation time. At 900 K the two sets disagree even in its sign, so the bands alone don't settle it. At 300 K the gap is too wide for the sums to give them.", "The values without an axis are for grains of all orientations side by side. It can conduct under 5% as well along c as it does at best, so the coefficient there is of little use, and a few carriers of the other sign can set it.", "The highest power factor is sought among the dopings of 10¹⁷ to 10²¹ per cm³ that give the coefficient the carriers' own sign, and leave the Fermi level within 0.5 eV of the gap. At 300, 600 and 900 K it is still rising at one of those limits. At 300 K its coefficient is under 100 μV/K in size, so the carriers' own conduction of heat would leave a poor thermoelectric.", "The remaining notes are on the crystal's structure and ground state.", "Without spin–orbit coupling, a narrow gap in r²SCAN of a compound of Sb, Te, Hg or Tl can be too wide as well as too narrow."]}, "run_times": {"this_property": ["r²SCAN+SOC single point with band energies, 9 runs (11 atoms, 5×5×5 k-mesh): from 17 s (bands at 10 k-points) to 50 s (bands at 55 k-points) on 16 vCPUs (AMD EPYC), summing to 4.8 min.", "Gaussian-process model of a hybrid's correction to the bands, 4 runs: 2 to 3 s each on 4 vCPUs (Intel Xeon), summing to 10 s.", "HSE06+SOC single point with band energies, 4 runs (11 atoms, 16 k-points, light settings): from 2.9 min (bands at 9 k-points) to 3.4 min (bands at 12 k-points) on 16 vCPUs (AMD EPYC), summing to 13 min.", "BoltzTraP2, band interpolation and Boltzmann transport (11 atoms, 20 bands, 240 irreducible k-points): 12 s on 4 vCPUs (Intel Xeon).", "BoltzTraP2, band interpolation and search for valleys (11 atoms, 20 bands, 240 irreducible k-points): 14 s on 4 vCPUs (Intel Xeon).", "Together these used 4.7 vCPU-hours."]}}